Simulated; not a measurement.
{"material": "amorphous SiO₂/largely crystalline HfO₂ with an oxide layer of 75% Al and 25% Hg", "family": "dipole layers between amorphous silica and largely crystalline hafnia", "design": {"dopant": "Al", "codopant": "Hg", "share": 25}, "added_cations_1e14_per_cm2": {"Al": 5.44, "Hg": 1.81}, "method": "Learned potentials made this structure. NEP89 quenched the two films, and PET-MAD relaxed them, and then, with every mass set to 25 u, melted the middle of the stack at 5000 K, held it at 3200 K for 4.5 ps, cooled it to 1400 K in 9 ps and then to 100 K, and relaxed it. r²SCAN at 500 eV (PAW, Γ point, dipole correction) then relaxed it for up to 12 steps, towards 0.12 eV/Å. Atoms tagged 0 stayed where the potentials put them, and those tagged 2 moved as one body. The undoped stacks' and crystalline oxides' values were calculated beforehand in the DFT code, with the same PAW files. A threshold shift is the vacuum step of a blank, which is the same stack with a layer of HfO₂, less this stack's.", "check_against_measurements": "This method missed its check: for six elements, differences between mean shifts were 0.32 V off, where 0.25 was allowed and predicting no change gives 0.44. That supports a large change's direction, and not its size. The other quantities are unchecked. Measured with Al alone, in other stacks: +40 mV for each 10¹⁴/cm² (Suarez-Segovia et al., IEEE Electron Device Letters), and +0.12 V for 0.56 nm of its oxide (Zheng et al., IEEE Transactions on Electron Devices, 2022). No measured shift was compared for Hg.", "limits": "There is no silicon channel, gate metal or fixed charge, and the layer was put at the interface by hand. The potentials have no explicit long-range electrostatics. PET-MAD's energies favour large dipoles more than r²SCAN's do, so it probably exaggerates differences between layers. The slab's free faces can set its gap. The melt's height is fixed by an assumed volume for each oxide, which the added thickness mostly repeats.", "note": "This is one small glass. Its step scatters from glass to glass by 0.6 to 1.2 V, depending on the layer, so only the mean of many is a prediction. A state's shares are as the DFT code divides it among the atoms, and another division would give other shares.", "zero_of_the_shifts": "The blank only adds HfO₂ to HfO₂, which should shift nothing, yet its vacuum step lies 0.26 ± 0.05 V from that of the stack with no layer, for an unknown cause. So the zero of these shifts is unsure by about that much, and those from the blank were mostly more negative than the measured ones.", "threshold_shift_of_all_cells_V": {"mean": -0.363, "standard_error": 0.088, "cells": 101, "mean_from_the_stack_with_no_layer": -0.082}, "r2SCAN": {"vacuum_step_hafnia_less_silica_eV": -0.732, "slab_gap_eV": 0.341, "highest_filled_state_shares": {"Si": 0.0, "O": 0.94, "Hf": 0.03, "Hg": 0.01, "Al": 0.01}, "lowest_empty_state_shares": {"Si": 0.02, "O": 0.57, "Hf": 0.01, "Hg": 0.39, "Al": 0.01}, "threshold_shift_V": -1.36, "largest_force_left_eV_per_angstrom": 0.102, "dopants": {"Al": {"effective_coordination_number": 4.1, "oxygen_bond_angstrom": 1.768, "share_of_its_oxygens_on_Si": 0.05, "share_of_its_oxygens_on_Hf": 0.95}, "Hg": {"effective_coordination_number": 2.73, "oxygen_bond_angstrom": 2.248, "share_of_its_oxygens_on_Si": 0.71, "share_of_its_oxygens_on_Hf": 0.43}}, "Si_O_Si_bridges": 46, "oxygens_on_one_Si": 5, "O_O_bonds": 0}, "structure_from_the_learned_potentials": {"cell_angstrom": [10.5, 10.5, 29.0], "elements": "Si O Si Si Si O O O O Si O O Si O O O O O Si O O Si O O Si Si O Si O Si O O O O Si O O Si O Si O O O Si Si O Si Si Si O Si O O O Si O O O O O O O O Si O O O O O Si O O O Hf Hf Hf Hf Hf Hf O Hf O Hf O O O O O Hf Hf O O O O Hf O O O Hf O O O O O Hf O O O O Hf Hf Hf Hf O O O O O O O O Hf O Hf O O O Hf O O O O Hf O O O O Hf O Hf O O Hf O Hg O Al O O Al Hg O O Al Al O O Al Al O O O O", "tags": "1111011000111011111000110010011000100100011110010011110001100100001101111212212111112121222112222111121212112122121122111121122111221122222212221111111111111111111", "positions_angstrom": [[9.328, 8.431, 12.157], [9.044, 9.997, 11.628], [6.444, 7.874, 12.049], [2.191, 7.082, 9.72], [8.864, 7.868, 6.579], [10.446, 1.709, 12.208], [2.414, 7.899, 11.092], [5.533, 2.681, 6.916], [7.373, 4.471, 6.276], [2.384, 2.802, 9.132], [2.887, 10.092, 12.448], [9.426, 4.367, 10.532], [5.287, 4.972, 12.119], [10.433, 10.126, 8.807], [4.611, 10.074, 10.556], [8.924, 1.42, 9.976], [9.239, 7.658, 10.656], [3.298, 1.755, 9.936], [7.963, 7.448, 9.667], [9.747, 3.645, 5.627], [7.304, 3.575, 8.72], [9.928, 2.061, 6.007], [4.167, 5.008, 13.262], [2.47, 8.135, 13.921], [4.35, 5.27, 9.036], [6.373, 3.944, 7.426], [0.432, 8.868, 12.468], [0.784, 9.171, 7.795], [3.167, 4.187, 8.917], [0.911, 2.693, 13.108], [1.271, 5.778, 10.159], [6.188, 0.344, 5.897], [8.029, 0.079, 7.743], [1.421, 7.861, 8.48], [0.552, 4.441, 10.749], [2.064, 2.247, 7.668], [4.922, 0.519, 8.25], [6.235, 1.997, 11.963], [10.311, 8.581, 6.658], [8.949, 4.845, 6.409], [3.718, 6.763, 9.115], [0.361, 2.644, 14.651], [7.732, 8.428, 12.809], [8.469, 4.593, 9.246], [4.688, 0.947, 9.762], [1.906, 10.106, 7.112], [2.13, 1.106, 6.535], [9.117, 1.059, 11.558], [5.07, 1.144, 6.75], [5.334, 5.141, 7.767], [4.472, 10.084, 12.168], [5.151, 8.678, 12.61], [5.892, 1.84, 10.38], [7.597, 5.878, 9.616], [7.746, 10.481, 6.137], [3.649, 1.097, 5.951], [9.071, 6.394, 5.904], [4.932, 4.978, 10.532], [6.064, 3.547, 12.385], [9.815, 1.931, 7.636], [0.899, 1.515, 5.536], [5.274, 0.907, 12.726], [9.45, 4.824, 7.966], [9.256, 0.728, 8.575], [8.181, 7.773, 8.064], [7.981, 8.925, 5.697], [2.448, 2.316, 13.435], [7.799, 1.703, 12.298], [8.751, 1.072, 5.42], [2.02, 8.695, 12.472], [6.677, 8.098, 10.422], [1.06, 3.133, 9.942], [1.92, 3.862, 19.761], [7.036, 9.122, 23.151], [1.647, 8.792, 15.588], [8.786, 6.538, 22.052], [5.283, 1.287, 22.05], [3.586, 5.073, 19.341], [5.283, 6.536, 22.053], [5.5, 8.936, 19.486], [6.984, 10.28, 19.382], [10.423, 8.324, 18.223], [4.868, 1.989, 17.73], [0.646, 5.831, 17.928], [1.782, 10.417, 23.521], [4.148, 0.172, 17.711], [0.038, 5.13, 21.573], [6.946, 6.337, 18.099], [0.035, 9.125, 23.152], [1.783, 6.537, 22.057], [0.031, 10.379, 21.568], [5.171, 3.699, 18.945], [1.586, 1.05, 19.884], [3.532, 10.374, 21.566], [0.034, 3.873, 23.154], [7.035, 2.4, 21.762], [1.782, 2.723, 23.577], [10.12, 0.494, 17.773], [8.523, 7.662, 18.309], [0.09, 3.094, 18.184], [8.928, 6.27, 19.851], [8.785, 7.974, 23.579], [3.466, 5.43, 17.37], [5.283, 10.415, 23.522], [4.249, 4.629, 15.242], [0.035, 7.655, 21.762], [8.787, 1.067, 19.879], [4.495, 2.714, 15.765], [8.782, 10.416, 23.526], [3.813, 9.916, 19.482], [8.785, 1.287, 22.051], [3.534, 9.123, 23.15], [10.493, 10.025, 19.481], [1.784, 7.977, 23.58], [5.232, 6.056, 20.015], [1.977, 6.431, 19.934], [7.036, 10.373, 21.566], [3.533, 7.649, 21.764], [0.789, 6.796, 15.447], [7.682, 3.968, 17.35], [7.834, 9.404, 17.456], [6.891, 4.831, 19.407], [0.034, 2.407, 21.759], [2.224, 2.204, 15.475], [8.61, 9.018, 19.844], [7.035, 7.65, 21.763], [8.781, 5.165, 23.523], [10.484, 4.747, 19.476], [2.396, 7.755, 17.109], [8.506, 1.372, 16.094], [5.284, 2.723, 23.576], [3.53, 5.122, 21.57], [8.715, 2.262, 18.098], [5.14, 1.02, 19.958], [7.032, 5.124, 21.568], [3.533, 2.4, 21.762], [5.282, 5.164, 23.526], [3.533, 3.871, 23.153], [8.786, 2.724, 23.579], [1.781, 1.289, 22.048], [8.633, 3.737, 19.672], [5.284, 7.974, 23.577], [7.034, 3.871, 23.151], [1.784, 5.166, 23.533], [8.41, 2.913, 14.708], [5.998, 5.432, 15.5], [1.792, 5.818, 16.549], [8.593, 6.709, 16.226], [0.793, 4.161, 12.328], [1.599, 2.415, 18.806], [8.606, 5.124, 13.44], [9.576, 7.069, 13.297], [10.005, 9.1, 15.461], [9.099, 10.263, 16.484], [1.467, 7.529, 18.616], [6.297, 6.256, 12.332], [6.802, 1.396, 18.089], [7.323, 5.518, 16.559], [9.715, 7.349, 15.052], [1.994, 0.242, 15.634], [1.918, 9.062, 19.483], [2.234, 4.425, 15.502], [2.767, 2.388, 17.555]]}, "structure_after_r2SCAN": {"cell_angstrom": [10.5, 10.5, 29.0], "elements": "Si O Si Si Si O O O O Si O O Si O O O O O Si O O Si O O Si Si O Si O Si O O O O Si O O Si O Si O O O Si Si O Si Si Si O Si O O O Si O O O O O O O O Si O O O O O Si O O O Hf Hf Hf Hf Hf Hf O Hf O Hf O O O O O Hf Hf O O O O Hf O O O Hf O O O O O Hf O O O O Hf Hf Hf Hf O O O O O O O O Hf O Hf O O O Hf O O O O Hf O O O O Hf O Hf O O Hf O Hg O Al O O Al Hg O O Al Al O O Al Al O O O O", "tags": "1111011000111011111000110010011000100100011110010011110001100100001101111212212111112121222112222111121212112122121122111121122111221122222212221111111111111111111", "positions_angstrom": [[9.339, 8.378, 12.076], [8.951, 9.963, 11.676], [6.449, 7.855, 12.07], [2.194, 7.086, 9.697], [8.864, 7.868, 6.579], [10.452, 1.649, 12.029], [2.423, 7.908, 11.063], [5.533, 2.681, 6.916], [7.373, 4.471, 6.276], [2.384, 2.802, 9.132], [2.897, 10.061, 12.46], [9.402, 4.371, 10.525], [5.215, 4.96, 12.105], [10.433, 10.126, 8.807], [4.636, 10.092, 10.579], [8.825, 1.383, 9.962], [9.262, 7.699, 10.556], [3.287, 1.752, 9.949], [7.945, 7.458, 9.642], [9.747, 3.645, 5.627], [7.304, 3.575, 8.72], [9.928, 2.061, 6.007], [3.999, 4.894, 13.131], [2.459, 8.037, 13.863], [4.35, 5.27, 9.036], [6.373, 3.944, 7.426], [0.413, 8.828, 12.453], [0.784, 9.171, 7.795], [3.167, 4.187, 8.917], [0.841, 2.646, 12.961], [1.26, 5.79, 10.135], [6.188, 0.344, 5.897], [8.029, 0.079, 7.743], [1.421, 7.861, 8.48], [0.546, 4.455, 10.695], [2.064, 2.247, 7.668], [4.922, 0.519, 8.25], [6.22, 2.026, 11.966], [10.311, 8.581, 6.658], [8.949, 4.845, 6.409], [3.718, 6.763, 9.115], [0.12, 2.586, 14.431], [7.802, 8.249, 12.834], [8.452, 4.606, 9.225], [4.684, 0.955, 9.761], [1.906, 10.106, 7.112], [2.13, 1.106, 6.535], [9.075, 1.011, 11.515], [5.07, 1.144, 6.75], [5.334, 5.141, 7.767], [4.483, 10.097, 12.188], [5.223, 8.732, 12.654], [5.88, 1.87, 10.39], [7.586, 5.884, 9.639], [7.746, 10.481, 6.137], [3.649, 1.097, 5.951], [9.071, 6.394, 5.904], [4.963, 4.946, 10.508], [6.126, 3.593, 12.404], [9.815, 1.931, 7.636], [0.899, 1.515, 5.536], [5.266, 0.947, 12.738], [9.45, 4.824, 7.966], [9.256, 0.728, 8.575], [8.181, 7.773, 8.064], [7.981, 8.925, 5.697], [2.322, 2.216, 13.369], [7.812, 1.75, 12.315], [8.751, 1.072, 5.42], [2.023, 8.668, 12.446], [6.683, 8.101, 10.452], [1.036, 3.141, 9.904], [1.601, 3.712, 19.573], [6.736, 8.958, 22.921], [1.474, 8.631, 15.464], [8.486, 6.374, 21.822], [4.983, 1.122, 21.819], [3.262, 4.91, 19.141], [4.983, 6.372, 21.823], [5.245, 8.766, 19.279], [6.735, 10.085, 19.164], [10.144, 8.122, 17.985], [4.61, 1.738, 17.631], [0.353, 5.631, 17.713], [1.482, 10.253, 23.29], [3.823, -0.047, 17.489], [-0.262, 4.965, 21.343], [6.817, 5.926, 17.773], [-0.265, 8.961, 22.922], [1.483, 6.372, 21.826], [-0.269, 10.215, 21.338], [4.92, 3.551, 18.728], [1.283, 0.864, 19.669], [3.232, 10.21, 21.335], [-0.266, 3.708, 22.924], [6.735, 2.235, 21.532], [1.482, 2.559, 23.347], [9.83, 0.26, 17.534], [8.271, 7.439, 18.074], [-0.163, 2.863, 17.996], [8.628, 6.079, 19.648], [8.485, 7.81, 23.349], [3.22, 5.244, 17.129], [4.983, 10.251, 23.292], [4.001, 4.453, 15.125], [-0.265, 7.491, 21.531], [8.514, 0.893, 19.629], [4.198, 2.521, 15.608], [8.482, 10.251, 23.296], [3.531, 9.695, 19.274], [8.485, 1.123, 21.821], [3.234, 8.958, 22.92], [10.213, 9.841, 19.284], [1.484, 7.812, 23.35], [4.908, 5.949, 19.751], [1.719, 6.266, 19.695], [6.736, 10.208, 21.336], [3.233, 7.484, 21.534], [0.644, 6.644, 15.247], [7.896, 3.65, 16.415], [7.572, 9.156, 17.202], [6.506, 4.709, 19.302], [-0.266, 2.243, 21.529], [2.059, 2.021, 15.411], [8.315, 8.807, 19.596], [6.735, 7.485, 21.532], [8.481, 5.001, 23.293], [10.144, 4.554, 19.227], [2.187, 7.594, 16.985], [8.271, 1.052, 15.767], [4.984, 2.559, 23.346], [3.23, 4.958, 21.34], [8.506, 1.97, 17.746], [4.816, 0.868, 19.674], [6.732, 4.959, 21.338], [3.233, 2.236, 21.532], [4.982, 5.0, 23.296], [3.233, 3.707, 22.923], [8.486, 2.559, 23.349], [1.481, 1.124, 21.818], [8.201, 3.596, 19.06], [4.984, 7.81, 23.346], [6.734, 3.707, 22.921], [1.484, 5.002, 23.302], [8.428, 2.737, 14.532], [5.802, 5.139, 15.257], [1.546, 5.62, 16.37], [8.377, 6.551, 15.889], [0.742, 4.147, 12.276], [1.333, 2.251, 18.661], [8.543, 5.017, 13.001], [9.675, 6.849, 13.041], [9.825, 8.896, 15.219], [8.858, 9.976, 16.239], [1.192, 7.372, 18.428], [6.204, 6.252, 12.363], [6.564, 1.216, 17.82], [7.209, 5.283, 16.187], [9.576, 7.173, 14.817], [1.655, 0.109, 15.499], [1.606, 8.885, 19.304], [1.946, 4.198, 15.347], [2.534, 2.24, 17.448]]}, "run_times": ["melt and quench of 2 cells with the learned potential PET-MAD, 64 runs (163 atoms): 2,232 to 5,127 s each on 4 vCPUs (AMD EPYC, Intel Xeon).", "r²SCAN relaxation, 123 runs (163 atoms): 96 to 1,731 s each on 16 vCPUs (AMD EPYC, Intel Xeon).", "HSE06 single point, 3 runs (163 atoms): 412 to 767 s each on 16 vCPUs (AMD EPYC, Intel Xeon)."]}